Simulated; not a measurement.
{"formula": "Rb2EuCl5", "space_group": "Pnma", "property": "Mössbauer parameters", "of": {"nucleus": "151Eu"}, "method": {"name": "r²SCAN+rVV10", "program": "dft", "known_error": "In our tests its isomer shifts missed 26 measured ones by 1.3 mm/s on average, of a range of 14."}, "notes": ["The parameters are for atoms at rest. Velocities are for the γ ray of 21.54 keV. The coupling is eQVzz, for the ground level's tabulated quadrupole moment Q of +903 mb (Stone, IAEA, INDC(NDS)-0833, 2021).", "The isomer shift is against EuF₃, from the density at the nucleus by a straight line that is fitted to the measured shifts of 26 sites. It spreads the shifts of Eu(II) about half as widely again as they are measured. For Eu(III) it has held only in oxides and a fluoride. Beside Cl and Br, r²SCAN left that ion partly divalent, and its shift 4 mm/s too low. We haven't compared this nucleus's calculated couplings with measured ones.", "Spin–orbit coupling is left out, which can move the gradients at and beside Eu. In our tests it moved some heavy elements' by next to nothing, and Bi's in Bi₂Se₃ by over half.", "The gradients are those of the magnetic state, whose order, uneven filling of the orbitals or slight distortion can give a site a gradient or an asymmetry that the structure's symmetry forbids.", "The remaining notes are on the crystal's structure and ground state.", "r²SCAN puts Eu's filled 4f levels too high, which narrows the gap of a compound of divalent Eu or closes it, and its volume can be 5% too small. It also binds trivalent Eu too weakly, by about 0.6 eV for each Eu atom beyond its usual error, in our test against measurement.", "Beside the open 4f shell of trivalent Ce, Eu or Yb, the gap in r²SCAN+rVV10 usually opens at the 4f levels, and was 4 to 8 times too narrow in our tests on five oxides.", "r²SCAN+rVV10 can choose the wrong magnetic order, or give one to a crystal that really has none."], "caution": "The crystal's structure or ground state is in some doubt; see the notes after the results.", "values": {"sites": {"Eu": {"isomer_shift_mm_per_s": -0.8, "quadrupole_coupling_mm_per_s": null}}}, "structure": {"cell": {"a": 12.888, "b": 8.897, "c": 8.012}, "sites": [["Rb", "8d", 0.1688, 0.0082, 0.0659], ["Eu", "4c", 0.0035, 0.25, 0.565], ["Cl", "4c", 0.0087, 0.25, 0.9115], ["Cl", "4c", 0.1824, 0.25, 0.3883], ["Cl", "4c", 0.2993, 0.25, 0.85], ["Cl", "8d", 0.0718, 0.5411, 0.6669]], "relaxed_in": "r²SCAN+rVV10", "starting_structure": "a calculated one from the Materials Project"}, "ground_state": {"method": "r²SCAN+rVV10", "program": "dft", "energy_above_hull_meV_per_atom": 0, "magnetic_order": "ferromagnetic", "kind_of_order_is_decided_in_this_method": false}, "notes_on_the_results": {"notes": ["At Eu the calculation gives a quadrupole coupling eQVzz of −6.19 mm/s, from Vzz = −4.92 at 34° to its shortest bond (to Cl) and η = 0.39, with Vzz in 10²¹ V/m².", "No quadrupole coupling is given as a value, since the f shell isn't half full, and this calculation can't be relied on for which of its orbitals are filled.", "No hyperfine field is given, since in our tests at Eu and Gd its contact part was 3 to 8 times the whole measured field.", "The remaining notes are on the crystal's structure and ground state.", "Its Eu has a moment of about 6 μB, which marks it as trivalent, or nearly so. The real trivalent ion has no moment in its ground state, since its orbital moment, which is left out here, cancels its spin. r²SCAN+rVV10 also puts its one empty majority-spin 4f level at or just above the Fermi level, which closes any real gap or makes it far too narrow.", "The magnetic order is undecided, since the lowest states are too close to rank with confidence."]}, "run_times": {"this_property": ["r²SCAN+rVV10 single point with electric field gradients (32 atoms, 64 k-points, spin-polarised): 3.2 min on 16 vCPUs (Intel Xeon)."]}}